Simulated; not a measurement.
{"material": "amorphous Be₀.₇Mg₀.₃O₀.₇₃N₀.₁₈ on InAs", "family": "amorphous insulators on silicon, germanium and other cubic channels", "design": {"channel": "InAs", "host": "Be", "guest": "Mg", "share": 0.3, "nitrogen": 0.2}, "what": "one cell of amorphous Be₀.₇Mg₀.₃O₀.₇₃N₀.₁₈", "formula": "Be54Mg23N14O56", "method": "Quenched from the melt with the learned potential PET-MAD, which also gave the vibrations, and relaxed with its cell in r²SCAN (our DFT code). The gap with vibrations is from one snapshot, so its difference from the gap at rest is noisy. A gap is at Γ. It passes over one filled level for every 20 anions, and up to as many empty ones that are spread over fewer than ten atoms. The optical permittivity is from r²SCAN in VASP.", "check_against_measurements": {"summary": "This method failed its check, against internal photoemission from one group on 12 channels and photoemission from seven groups on silicon. Between channels, a change in the insulator's conduction edge over the channel's valence edge was 0.68 eV off (root mean square), where 0.5 was allowed and predicting no change gives 0.70. A change of insulator was 0.69 eV off for electrons, against 0.64, and 0.87 for holes, against 0.92. Without silica, both were about twice as far off as predicting no change. Against internal photoemission, the conduction edges of insulators other than silica lay 0.5 eV too low on silicon, on average, and 0.5 eV too high on germanium. Barriers for holes were 0.7 eV too high on average, and Al₂O₃'s and HfO₂'s on silicon 0.9 to 2.3 eV too high. Nine of the alloy channels weren't compared, SiGe among them. The channel's gap, which the barrier for electrons subtracts, is unchecked, as are the density, the permittivity and the bonds.", "properties": {}}, "caveats": ["By our own rule, a cell is partly crystallised if its cations' strongest Bragg peak is over half a perfect crystal's. Glassy ones have 0.15 to 0.4 of it, and some lie between.", "The hybrid's gaps of these glasses can miss those of real films by about 2 eV either way. Silica's is 9.9 eV against a measured 8.9 (Afanas'ev and Stesmans, 2000)."], "quench_ps": 15.0, "partly_crystallised": false, "density_g_cm3": 2.491, "optical_permittivity_zz": 2.949, "gap_ev": {"r2scan": 3.767, "hse06": 4.658, "dielectric_dependent_pbe0": 6.134, "dielectric_dependent_pbe0_with_vibrations": 5.829}, "cations": {"Be": {"anions_around": 3.426, "median_bond_angstrom": 1.622}, "Mg": {"anions_around": 4.565, "median_bond_angstrom": 2.057}}, "largest_force_left_ev_angstrom": 0.03, "structure_from_learned_potential": {"lattice_angstrom": [[11.251, 0.0, 0.0], [0.0, 11.251, 0.0], [0.0, 0.0, 11.251]], "sites_fractional": [["O", 0.3436, 0.0196, 0.6408], ["O", 0.1476, 0.1498, 0.4949], ["Be", 0.8797, 0.8979, 0.9584], ["O", 0.2521, 0.7084, 0.6735], ["Be", 0.4327, 0.9802, 0.7416], ["Mg", 0.9877, 0.898, 0.5209], ["Be", 0.054, 0.6297, 0.462], ["Be", 0.3864, 0.7422, 0.6618], ["Be", 0.1015, 0.4873, 0.3294], ["O", 0.5791, 0.5388, 0.4759], ["Be", 0.8914, 0.6595, 0.3358], ["O", 0.5495, 0.4641, 0.9264], ["Be", 0.1591, 0.3504, 0.8078], ["O", 0.8599, 0.1728, 0.1084], ["Be", 0.7406, 0.7637, 0.4932], ["Be", 0.3101, 0.1016, 0.2696], ["O", 0.86, 0.9439, 0.0896], ["O", 0.4423, 0.4086, 0.3224], ["O", 0.3777, 0.7193, 0.2936], ["Mg", 0.0499, 0.8111, 0.2884], ["O", 0.2087, 0.7201, 0.9382], ["Be", 0.7141, 0.4465, 0.7082], ["Mg", 0.3897, 0.474, 0.9915], ["O", 0.3841, 0.6095, 0.0974], ["Be", 0.834, 0.9697, 0.367], ["Be", 0.4864, 0.5787, 0.5804], ["O", 0.602, 0.0438, 0.0662], ["Be", 0.0021, 0.4756, 0.1594], ["Be", 0.6901, 0.0279, 0.4787], ["O", 0.7735, 0.3581, 0.9529], ["Be", 0.8465, 0.3782, 0.5076], ["N", 0.5365, 0.0736, 0.7646], ["Be", 0.5016, 0.8574, 0.4712], ["N", 0.1494, 0.3767, 0.4369], ["O", 0.6026, 0.771, 0.4294], ["O", 0.409, 0.8455, 0.7916], ["Be", 0.7035, 0.7548, 0.9383], ["Be", 0.2428, 0.2496, 0.4508], ["Be", 0.4571, 0.4864, 0.4302], ["N", 0.2891, 0.2391, 0.3064], ["Mg", 0.0768, 0.0625, 0.2422], ["Mg", 0.1885, 0.0904, 0.9381], ["Mg", 0.3878, 0.748, 0.9917], ["O", 0.3614, 0.1565, 0.9435], ["N", 0.1723, 0.6035, 0.3847], ["O", 0.4093, 0.8847, 0.0833], ["Mg", 0.3076, 0.693, 0.4518], ["O", 0.9596, 0.5271, 0.3058], ["Be", 0.5373, 0.3537, 0.8269], ["O", 0.759, 0.1456, 0.8093], ["Mg", 0.4805, 0.118, 0.5643], ["O", 0.5775, 0.2486, 0.9255], ["Be", 0.2927, 0.9165, 0.5678], ["Mg", 0.1369, 0.5855, 0.6887], ["O", 0.7349, 0.8927, 0.267], ["Be", 0.8829, 0.0913, 0.794], ["Be", 0.5145, 0.0846, 0.3311], ["Mg", 0.8792, 0.6003, 0.6668], ["Mg", 0.3055, 0.8637, 0.2192], ["O", 0.3676, 0.2554, 0.5241], ["Be", 0.2365, 0.4938, 0.4562], ["Be", 0.1186, 0.7759, 0.0291], ["O", 0.1579, 0.4123, 0.6854], ["O", 0.9856, 0.7864, 0.9737], ["O", 0.7545, 0.728, 0.6274], ["O", 0.9771, 0.7377, 0.4321], ["Be", 0.2222, 0.3793, 0.0758], ["O", 0.7683, 0.6413, 0.407], ["O", 0.6473, 0.3232, 0.13], ["Be", 0.6324, 0.3659, 0.999], ["Be", 0.661, 0.6544, 0.6953], ["O", 0.0012, 0.6039, 0.8112], ["Be", 0.7231, 0.5116, 0.4681], ["O", 0.6497, 0.3308, 0.7408], ["O", 0.3888, 0.8209, 0.5375], ["O", 0.8908, 0.3746, 0.17], ["Be", 0.3518, 0.3472, 0.2362], ["N", 0.5144, 0.6656, 0.6867], ["O", 0.1863, 0.2159, 0.8043], ["Be", 0.9858, 0.7379, 0.8413], ["Mg", 0.8094, 0.8789, 0.6972], ["Be", 0.6275, 0.6465, 0.3678], ["Be", 0.4176, 0.2751, 0.3912], ["Be", 0.487, 0.9863, 0.1131], ["O", 0.5832, 0.6003, 0.2473], ["O", 0.3643, 0.3443, 0.103], ["Be", 0.158, 0.3125, 0.2869], ["O", 0.7834, 0.676, 0.011], ["O", 0.1592, 0.7726, 0.1585], ["O", 0.4397, 0.0772, 0.2123], ["O", 0.9349, 0.018, 0.8984], ["Be", 0.0515, 0.2525, 0.4419], ["Be", 0.8623, 0.4292, 0.2955], ["O", 0.9701, 0.9604, 0.3433], ["N", 0.761, 0.394, 0.3846], ["O", 0.5367, 0.2102, 0.3754], ["Be", 0.1776, 0.0235, 0.4375], ["N", 0.1472, 0.4329, 0.1895], ["N", 0.2276, 0.9941, 0.3098], ["N", 0.5515, 0.9812, 0.4223], ["O", 0.9783, 0.5591, 0.051], ["Be", 0.4689, 0.1726, 0.8502], ["Mg", 0.226, 0.8222, 0.798], ["Be", 0.9088, 0.6832, 0.0724], ["Mg", 0.6128, 0.4268, 0.2633], ["Be", 0.0634, 0.4046, 0.5659], ["O", 0.6696, 0.1336, 0.5717], ["Mg", 0.6987, 0.2324, 0.4246], ["Be", 0.8298, 0.8463, 0.1829], ["Be", 0.6315, 0.8828, 0.3511], ["O", 0.4108, 0.3133, 0.7873], ["N", 0.2184, 0.4064, 0.9316], ["Be", 0.7908, 0.3037, 0.087], ["Be", 0.4614, 0.6456, 0.2104], ["Be", 0.7137, 0.2697, 0.857], ["Mg", 0.1745, 0.0896, 0.6717], ["O", 0.0181, 0.5486, 0.5674], ["N", 0.723, 0.564, 0.7902], ["Mg", 0.8423, 0.5282, 0.9286], ["Be", 0.3036, 0.2695, 0.8756], ["Be", 0.9453, 0.0643, 0.0404], ["Mg", 0.1167, 0.5572, 0.9445], ["Mg", 0.6521, 0.0236, 0.9015], ["O", 0.7901, 0.9102, 0.5002], ["O", 0.0341, 0.2275, 0.293], ["Mg", 0.3314, 0.3774, 0.6414], ["O", 0.7838, 0.4684, 0.592], ["Mg", 0.4872, 0.2042, 0.0803], ["O", 0.7635, 0.0901, 0.3591], ["Be", 0.9405, 0.2474, 0.1951], ["N", 0.9526, 0.0539, 0.6741], ["O", 0.9749, 0.8276, 0.7389], ["Be", 0.0182, 0.9619, 0.7803], ["O", 0.1618, 0.9257, 0.5361], ["Be", 0.9444, 0.1717, 0.6047], ["O", 0.7524, 0.8719, 0.8763], ["Be", 0.6108, 0.5778, 0.8777], ["N", 0.9531, 0.2935, 0.544], ["Be", 0.5086, 0.7489, 0.7982], ["O", 0.0784, 0.0812, 0.0724], ["O", 0.1538, 0.9737, 0.8108], ["O", 0.5673, 0.7115, 0.9165], ["Mg", 0.2401, 0.6192, 0.2128], ["O", 0.9044, 0.7348, 0.208], ["N", 0.3617, 0.5231, 0.5282], ["Mg", 0.7411, 0.0551, 0.1753], ["Be", 0.6532, 0.1473, 0.707]]}, "structure_after_r2scan": {"lattice_angstrom": [[11.069, -0.024, -0.08], [-0.024, 11.413, 0.016], [-0.08, 0.016, 11.28]], "sites_fractional": [["O", 0.344, 0.0214, 0.6355], ["O", 0.1451, 0.1495, 0.4934], ["Be", 0.8809, 0.8971, 0.9593], ["O", 0.2499, 0.7081, 0.6722], ["Be", 0.4305, 0.981, 0.739], ["Mg", 0.9868, 0.8934, 0.5184], ["Be", 0.0553, 0.6262, 0.4601], ["Be", 0.3848, 0.7457, 0.6598], ["Be", 0.1007, 0.4845, 0.3279], ["O", 0.5801, 0.5424, 0.4789], ["Be", 0.8917, 0.6587, 0.334], ["O", 0.5471, 0.465, 0.9239], ["Be", 0.1559, 0.3501, 0.8083], ["O", 0.8589, 0.1737, 0.1056], ["Be", 0.7418, 0.763, 0.4923], ["Be", 0.3115, 0.1037, 0.2704], ["O", 0.8614, 0.9444, 0.0898], ["O", 0.4461, 0.4044, 0.3274], ["O", 0.3794, 0.7197, 0.2956], ["Mg", 0.0508, 0.8119, 0.2879], ["O", 0.2095, 0.7215, 0.9382], ["Be", 0.714, 0.452, 0.7085], ["Mg", 0.389, 0.4755, 0.9948], ["O", 0.3826, 0.6098, 0.0997], ["Be", 0.8335, 0.9684, 0.3648], ["Be", 0.4863, 0.5798, 0.5828], ["O", 0.6023, 0.0474, 0.0645], ["Be", 0.0002, 0.4749, 0.1586], ["Be", 0.6912, 0.0246, 0.4776], ["O", 0.7746, 0.3597, 0.9519], ["Be", 0.8457, 0.3808, 0.5102], ["N", 0.5367, 0.0725, 0.7658], ["Be", 0.5005, 0.8554, 0.4691], ["N", 0.1475, 0.3746, 0.4367], ["O", 0.603, 0.7701, 0.4283], ["O", 0.4082, 0.8482, 0.7863], ["Be", 0.7009, 0.7538, 0.9389], ["Be", 0.2415, 0.2482, 0.4507], ["Be", 0.459, 0.4832, 0.4343], ["N", 0.289, 0.2391, 0.307], ["Mg", 0.077, 0.0636, 0.2424], ["Mg", 0.1883, 0.0912, 0.9379], ["Mg", 0.3903, 0.7487, 0.9963], ["O", 0.362, 0.1583, 0.9435], ["N", 0.1736, 0.5986, 0.3823], ["O", 0.413, 0.8848, 0.0877], ["Mg", 0.3083, 0.6893, 0.4525], ["O", 0.9574, 0.5272, 0.3029], ["Be", 0.5357, 0.355, 0.8241], ["O", 0.7605, 0.1481, 0.8107], ["Mg", 0.4811, 0.1191, 0.5617], ["O", 0.5778, 0.2511, 0.9223], ["Be", 0.293, 0.9191, 0.5625], ["Mg", 0.1391, 0.582, 0.6884], ["O", 0.7339, 0.8934, 0.2648], ["Be", 0.885, 0.0927, 0.7955], ["Be", 0.5164, 0.0832, 0.3333], ["Mg", 0.8804, 0.6017, 0.6665], ["Mg", 0.3083, 0.8654, 0.223], ["O", 0.3665, 0.2563, 0.5255], ["Be", 0.237, 0.4903, 0.456], ["Be", 0.1198, 0.7762, 0.0291], ["O", 0.1559, 0.4106, 0.6857], ["O", 0.9847, 0.7864, 0.9744], ["O", 0.7572, 0.7306, 0.6269], ["O", 0.9814, 0.7358, 0.4305], ["Be", 0.2215, 0.3786, 0.0764], ["O", 0.7701, 0.6413, 0.4085], ["O", 0.6451, 0.3252, 0.1273], ["Be", 0.6314, 0.3667, 0.9952], ["Be", 0.6618, 0.6586, 0.6945], ["O", 0.0034, 0.6067, 0.8101], ["Be", 0.7239, 0.5128, 0.4689], ["O", 0.6492, 0.3392, 0.7403], ["O", 0.3863, 0.8211, 0.5353], ["O", 0.8886, 0.3737, 0.1701], ["Be", 0.3535, 0.3452, 0.238], ["N", 0.5135, 0.6699, 0.6861], ["O", 0.181, 0.2167, 0.8056], ["Be", 0.9877, 0.7383, 0.8426], ["Mg", 0.8111, 0.8792, 0.6989], ["Be", 0.6268, 0.646, 0.3699], ["Be", 0.4186, 0.2737, 0.3942], ["Be", 0.4873, 0.9903, 0.1143], ["O", 0.5837, 0.5984, 0.2492], ["O", 0.3665, 0.3456, 0.1053], ["Be", 0.1564, 0.3115, 0.2873], ["O", 0.78, 0.6751, 0.0127], ["O", 0.1605, 0.7745, 0.159], ["O", 0.4426, 0.0817, 0.212], ["O", 0.9352, 0.0169, 0.8992], ["Be", 0.048, 0.251, 0.4416], ["Be", 0.8615, 0.428, 0.2957], ["O", 0.9707, 0.9586, 0.3406], ["N", 0.7592, 0.395, 0.3859], ["O", 0.5365, 0.2041, 0.3861], ["Be", 0.1745, 0.025, 0.4378], ["N", 0.1453, 0.4297, 0.1896], ["N", 0.2308, 0.9957, 0.3128], ["N", 0.5513, 0.9775, 0.4213], ["O", 0.9784, 0.5605, 0.0521], ["Be", 0.4703, 0.1734, 0.8494], ["Mg", 0.2234, 0.8217, 0.7955], ["Be", 0.9072, 0.6828, 0.0742], ["Mg", 0.6141, 0.4278, 0.2613], ["Be", 0.0631, 0.4029, 0.5652], ["O", 0.6762, 0.1256, 0.5739], ["Mg", 0.7053, 0.2297, 0.4281], ["Be", 0.8301, 0.8472, 0.1824], ["Be", 0.6309, 0.8807, 0.3496], ["O", 0.4079, 0.311, 0.7855], ["N", 0.217, 0.4059, 0.9319], ["Be", 0.7896, 0.3044, 0.0846], ["Be", 0.4617, 0.6467, 0.2123], ["Be", 0.7134, 0.2725, 0.8529], ["Mg", 0.1712, 0.0893, 0.6706], ["O", 0.0187, 0.5464, 0.5653], ["N", 0.7224, 0.5684, 0.7896], ["Mg", 0.8381, 0.5299, 0.9306], ["Be", 0.302, 0.2686, 0.8747], ["Be", 0.9459, 0.065, 0.0393], ["Mg", 0.1174, 0.5575, 0.9453], ["Mg", 0.6539, 0.0225, 0.9034], ["O", 0.7924, 0.9081, 0.4972], ["O", 0.0314, 0.2259, 0.2935], ["Mg", 0.3294, 0.3751, 0.6408], ["O", 0.7854, 0.4713, 0.5931], ["Mg", 0.489, 0.2064, 0.0783], ["O", 0.7639, 0.0885, 0.3581], ["Be", 0.9405, 0.2483, 0.1927], ["N", 0.9546, 0.0546, 0.6765], ["O", 0.9784, 0.8291, 0.7422], ["Be", 0.0203, 0.9627, 0.7815], ["O", 0.159, 0.9276, 0.5353], ["Be", 0.9405, 0.1707, 0.6061], ["O", 0.751, 0.8703, 0.8779], ["Be", 0.606, 0.5785, 0.8737], ["N", 0.9496, 0.2914, 0.5444], ["Be", 0.5073, 0.7522, 0.7973], ["O", 0.0804, 0.0837, 0.073], ["O", 0.1584, 0.9748, 0.812], ["O", 0.5625, 0.7105, 0.9162], ["Mg", 0.239, 0.6212, 0.213], ["O", 0.9036, 0.7355, 0.2077], ["N", 0.3618, 0.5206, 0.5307], ["Mg", 0.7432, 0.0549, 0.1744], ["Be", 0.657, 0.133, 0.7078]]}, "run_times": ["r²SCAN and HSE06 on the channel's crystal in our DFT code (8 atoms): 52 s on 16 vCPUs (AMD EPYC).", "melt, quench and vibrations of the glass with PET-MAD, 6 runs (147 atoms): 3,899 to 4,101 s each on 4 vCPUs (AMD EPYC).", "r²SCAN relaxation of the glass in our DFT code, 6 runs (147 atoms): 151 to 404 s each on 16 vCPUs (AMD EPYC, Intel Xeon).", "levels of the glass in our DFT code, once with HSE06 and twice with dielectric-dependent PBE0, 6 runs (147 atoms): 211 to 841 s each on 16 vCPUs (AMD EPYC, Intel Xeon).", "melt and quench of the insulator on the channel with PET-MAD, 10 runs (328 atoms): 1,598 to 2,712 s each on 16 vCPUs (AMD EPYC).", "r²SCAN relaxation of the stack in our DFT code, 10 runs (328 atoms): 395 to 664 s each on 16 vCPUs (AMD EPYC, Intel Xeon)."]}